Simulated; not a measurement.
{"formula": "FeCl2", "space_group": "C2/m", "property": "magnetocrystalline anisotropy and orbital moments", "method": {"name": "r²SCAN with spin–orbit coupling, by second variation with a local stand-in for r²SCAN's exchange–correlation kernel in the spins' response", "program": "dft", "known_error": "On insulators with first-row d³ or high-spin d⁵ ions in our tests, it missed the measured anisotropy by up to 0.35 meV per magnetic atom."}, "notes": ["The finest k-mesh has 2,592 points, with 81 empty bands and a smearing of 0.1 eV.", "The remaining notes are on the crystal's structure and ground state.", "In our tests on five chlorides and bromides, the gap in r²SCAN with a U was up to 1.5 eV too narrow.", "r²SCAN+U+rVV10 can choose the wrong magnetic order, or give one to a crystal that really has none.", "With a U, an order of the d orbitals can distort a crystal far more than it really does."], "caution": "Some of these results are doubtful; see the notes after them.", "values": {"anisotropy_constant_MJ_per_m3": null}, "structure": {"cell": {"a": 6.283, "b": 3.543, "c": 5.809, "beta": 90.01}, "sites": [["Fe", "2a", 0, 0, 0], ["Cl", "4i", 0.3343, 0, 0.7622]], "relaxed_in": "r²SCAN+U+rVV10 (U = 2.5 eV on Fe)", "starting_structure": "a calculated one from the Materials Project"}, "ground_state": {"method": "r²SCAN+U+rVV10", "program": "dft", "energy_above_hull_meV_per_atom": 0, "magnetic_order": "antiferromagnetic"}, "notes_on_the_results": {"notes": ["None of the figures below is given as a value, since r²SCAN loses the gap that the crystal has in its ground state.", "Spin–orbit coupling is added to the collinear state by second variation. In r²SCAN the spin moments within atomic spheres are Fe ±3.59, Cl ±0.13 μB. This calculation leaves out the U, so its moments and gap differ from the ground state's.", "The easiest direction comes out as [−0.31 0 1]. Spins along b cost 0.0270 meV per magnetic atom more, and along [1 0 0.36], the hardest, 0.0524. The barrier between the first two is K = 0.067 MJ/m³, to within about 0.011 from the k-points and their smearing.", "Orbital moments within atomic spheres, in second variation, with the spins along [−0.31 0 1] and then along b, and positive where parallel to the atom's spin: Fe 0.065 and 0.056 μB.", "In the calculated order, spins are parallel out to 3.61 Å, and opposed in all of the Fe–Fe pairs at 5.81 Å and in none at 6.17 Å. The real crystal's pattern can be another.", "The remaining notes are on the crystal's structure and ground state.", "The crystal's relaxation began in space group P-3m1 with 3 atoms in the primitive cell, and didn't keep that symmetry.", "Learned potentials relaxed some other structures of this formula and put them higher, and DFT didn't calculate them, so one may still be lower."]}, "run_times": {"this_property": ["r²SCAN single point with force-theorem magnetic anisotropy (6 atoms, 80 k-points, spin-polarised): 21 s on 4 vCPUs (AMD EPYC).", "r²SCAN single point with force-theorem magnetic anisotropy, 2 runs (6 atoms, 324 k-points, spin-polarised): 22 s and 96 s (2,592-point k-mesh for the non-self-consistent bands) on 16 vCPUs (AMD EPYC).", "pymatgen, Ewald sums of magnetic dipoles: 1 s on 4 vCPUs (Intel Xeon).", "Together these used 33 vCPU-minutes."]}}